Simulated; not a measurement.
{"formula": "Cd3BeSe4", "space_group": "P-43m", "property": "lattice thermal conductivity", "of": {"temperature_K": 600}, "method": {"name": "the phonons' Boltzmann equation with three-phonon, four-phonon and isotope scattering, and wave-like tunnelling between branches, on forces from r²SCAN+rVV10", "program": "The DFT code, phono3py 4.13 and FourPhonon 1.3, with our own scripts for the force constants", "known_error": "In our tests near 300 K, some in PBEsol, crystals that were too anharmonic for this method or had imaginary modes came out at 0.3 to 4 times the measured value."}, "notes": ["Cd and Be are ordered here on sites with like surroundings, over which a real sample may mix them at random. The conductivity is the ordered model's. Scattering by disorder is left out, so the disordered alloy's may be several times lower, above all where it mixes unlike masses.", "Wavevectors q are in the reciprocal axes of the conventional cell.", "The remaining notes are on the crystal's structure and ground state.", "The gap in r²SCAN+rVV10 is typically 20 to 30% too narrow, by our tests."], "caution": "Some of these results are doubtful; see the notes after them.", "values": {"conductivity_W_per_m_K": null}, "structure": {"cell": {"a": 5.855}, "sites": [["Cd", "3c", 0, 0.5, 0.5], ["Be", "1a", 0, 0, 0], ["Se", "4e", 0.2238, 0.2238, 0.2238]], "relaxed_in": "r²SCAN+rVV10", "starting_structure": "a calculated one from the Alexandria database"}, "ground_state": {"method": "r²SCAN+rVV10", "program": "dft", "energy_above_hull_meV_per_atom": 37, "magnetic_order": "none"}, "notes_on_the_results": {"notes": ["The conductivity isn't settled, since in displacements as large as thermal motion's at 600 K the cubic forces are 30.2% of the harmonic ones, and we trust force constants of the lattice at rest only up to 30%. Its phonons' widths are on average 3.5% of their frequencies. The fitted force constants give no imaginary phonon.", "The solution itself came to 2.24 W/(m K), as a mean over directions. That and the figures below may be far off, and count as no values. In our tests, crystals that were too anharmonic mostly came out at 0.4 to 0.9 times their measured conductivities, but CuI at 4 times. The force constants were fitted to the forces in 78 randomly displaced supercells, with Born charges found by perturbation theory with r²SCAN.", "The heat capacity is 1.62 MJ/(m³ K). In displacements as large as classical thermal motion's, the cubic forces are 30% of the harmonic ones. The strongest bonds set that figure, which says little of a loosely held atom. Over all the modes, most of which carry little heat, the phonons' widths are on average 3.5% of their frequencies, and would be 1.9% without four-phonon scattering. Four-phonon collisions make 31% of the scattering of those that carry the heat.", "Half of the heat is carried by phonons below 35 cm⁻¹, and nine tenths below 74, in a spectrum that reaches 446 and whose widest gap runs from 211 to 411. Half is carried by free paths of over 26 nm, in modes that hold 1.0% of the heat capacity. Half is carried by phonons that are faster than 1.7 km/s, and half by those that live longer than 14 ps. These medians follow whichever modes still carry the heat, so more scattering can raise them.", "By frequency, 29% of the heat is carried below 20 cm⁻¹, and from there, in steps of 10 cm⁻¹, the shares are 17, 15, 11, 6, 9, 5, 1 and 2%, with 4% above 100. By branch, counted from the lowest at each wavevector, the first 6 carry 27, 23, 19, 1, 3 and 11%, and the other 18 together 15%.", "These are the 8 modes with the largest shares of the heat on this mesh of 1,331 wavevectors, each with its number of equivalent wavevectors, its frequency, speed and lifetime, and their joint share: branch 3 at q = (1/11, 0, 0), ×6, 19 cm⁻¹, 3.7 km/s, 55 ps, 6.2%; branch 2 at q = (1/11, 0, 0), ×6, 11 cm⁻¹, 2.1 km/s, 150 ps, 5.6%; branch 1 at q = (1/11, 0, 0), ×6, 11 cm⁻¹, 2.1 km/s, 150 ps, 5.6%; branch 3 at q = (1/11, 1/11, 0), ×12, 29 cm⁻¹, 3.8 km/s, 25 ps, 5.1%; branch 1 at q = (1/11, 1/11, 0), ×12, 11 cm⁻¹, 1.5 km/s, 130 ps, 3.8%; branch 1 at q = (2/11, 1/11, 0), ×24, 20 cm⁻¹, 1.9 km/s, 33 ps, 2.8%; branch 3 at q = (2/11, 1/11, 0), ×24, 43 cm⁻¹, 3.2 km/s, 11 ps, 2.6%; branch 2 at q = (1/11, 1/11, 0), ×12, 18 cm⁻¹, 2.3 km/s, 29 ps, 2.2%. The modes nearest Γ also stand for the longer waves that the mesh misses, so their shares, and those of the lowest frequencies, depend on the mesh. The four-phonon rates are sampled at random, so the lifetime and share of a mode that is scattered mostly that way can be far off.", "It would be 129% higher without four-phonon scattering, 1% higher with one isotope of each element, and 1% lower by relaxation times, which treat every collision as resisting the flow. The rise without four-phonon scattering is more than those collisions' share suggests, partly since it rests on modes with little other scattering, which are sampled coarsely. Tunnelling between modes gives 7% of it, or 0.16 W/(m K), which is left out of the shares of the heat above. Our own correction for the longest sound waves, which phono3py's mesh samples poorly, gives 12% of the conductivity. In grains of 100 nm, whose walls scatter every phonon, it is 1.55 W/(m K), or 69% as much. Of the heat in those grains, tunnelling aside, half is carried below 42 cm⁻¹ and nine tenths below 84, and the lowest three branches carry 58%. Tunnelling isn't calculated again for the mean values without four-phonon scattering, with one isotope of each element and in grains, but is held at 0.16 W/(m K).", "By the fitted force constants, the lowest optical mode at Γ is 43 cm⁻¹, with 69% of its kinetic energy on Cd and 31% on Se; and the lowest mode of the waves that double the cell, at R, is 34 cm⁻¹, with 63% of its kinetic energy on Cd and 37% on Se. Under 40 cm⁻¹ the fit can be off by tens of cm⁻¹, and can hide a weak instability.", "A separate calculation of its harmonic spectrum, by frozen waves, found no imaginary mode at its own wavevectors."]}, "run_times": {"this_property": ["Drawing of randomly displaced supercells: 1 s on 4 vCPUs (AMD EPYC).", "r²SCAN+rVV10 single point, 56 runs: from 9 s (32 atoms, 9 k-points) to 29 s (40 atoms, 16 k-points) on 16 vCPUs (AMD EPYC), summing to 14 min.", "r²SCAN+rVV10 single point, 26 runs: from 22 s (32 atoms, 6 k-points) to 53 s (40 atoms, 4 k-points) on 4 vCPUs (AMD EPYC), summing to 16 min.", "r²SCAN DFPT permittivity and Born charges with their ground state (8 atoms, 5×5×5 k-mesh, further k-points of its own for the field's response): 50 s on 4 vCPUs (Intel Xeon 6975P-C).", "phono3py and FourPhonon, phonon Boltzmann transport with three-phonon scattering and randomly sampled four-phonon processes, after a fit of force constants to given forces (8 atoms, 1,331 three-phonon q-points): 49 s on 16 vCPUs (Intel Xeon).", "Together these used 5.2 vCPU-hours."]}}